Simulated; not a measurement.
{"formula": "GdFe3(BO3)4", "space_group": "R32", "property": "lattice thermal conductivity", "of": {"temperature_K": 300}, "method": {"name": "harmonic phonons by finite displacements in r²SCAN+U", "program": "Our DFT code for the forces and phonopy 4.13 for the interpolation, with our own scripts for the force constants and sums", "known_error": "In our tests of r²SCAN, 11 of 136 crystals with a measured structure had an imaginary mode, and in 7 crystals whose lowest mode was at 20i to 73i cm⁻¹, VASP's lay within 9 cm⁻¹ of it."}, "notes": ["Wavevectors q are in the reciprocal axes of the conventional cell.", "The remaining notes are on the crystal's structure and ground state.", "In our tests on oxides, the gap in r²SCAN with a U missed measured ones by 0.5 eV on average, and was about as often too wide as too narrow.", "r²SCAN+U can choose the wrong magnetic order, or give one to a crystal that really has none."], "values": {"conductivity_W_per_m_K": null}, "structure": {"cell": {"a": 9.578, "c": 7.6}, "sites": [["Gd", "3a", 0, 0, 0], ["Fe", "9d", 0.5488, 0, 0], ["B", "3b", 0, 0, 0.5], ["B", "9e", 0.4489, 0, 0.5], ["O", "9e", 0.5923, 0, 0.5], ["O", "9e", 0.8562, 0, 0.5], ["O", "18f", 0.0237, 0.2112, 0.1826]], "relaxed_in": "r²SCAN+U (U = 2.5 eV on Fe)", "starting_structure": "a measured one from the Crystallography Open Database"}, "ground_state": {"method": "r²SCAN+U", "program": "our DFT code", "energy_above_hull_meV_per_atom": 10, "magnetic_order": "antiferromagnetic"}, "notes_on_the_results": {"notes": ["No conductivity was calculated, since the Boltzmann equation needs every phonon to be real.", "There are imaginary modes at 1 of the 5 wavevectors that were calculated. The lowest calculated mode is 26i cm⁻¹ at q = (1, 0, 0), a wave that triples the cell. It has 80% of its kinetic energy on O and 14% on Fe. O moves furthest. So the crystal would distort at 0 K, unless zero-point motion prevents it. Heat can make such a structure stable, which harmonic phonons can't show."]}, "run_times": {"this_property": ["Our DFT code, r²SCAN+U single point, 123 runs (spin-polarised): from 27 s (40 atoms, 4×4×4 k-mesh) to 2.5 min (120 atoms, 18 k-points) on 16 vCPUs (AMD EPYC), summing to 2.5 h.", "Our DFT code, PBEsol+U single point (40 atoms, 3×3×3 k-mesh, spin-polarised): 27 s on 4 vCPUs (AMD EPYC).", "Our DFT code, PBEsol+U single point (40 atoms, 108 k-points, spin-polarised): 22 s on 16 vCPUs (AMD EPYC).", "Our DFT code, PBEsol+U relaxation (40 atoms, 3×3×3 k-mesh, spin-polarised, 6 steps): 19 s on 16 vCPUs (AMD EPYC).", "Our DFT code, PBEsol+U single point with band energies, 2 runs (40 atoms, 108 k-points, spin-polarised): 38 s (bands at 27 k-points) and 43 s (bands at 43 k-points) on 16 vCPUs (AMD EPYC).", "Our DFT code, PBEsol+U DFPT permittivity and Born charges with their ground state (40 atoms, 50 k-points, further k-points of its own for the field's response, spin-polarised): 57 s on 16 vCPUs (AMD EPYC).", "phonopy, phonon spectrum and thermal properties from given force constants (20 atoms): 5 s on 4 vCPUs (AMD EPYC).", "phonopy, phonon density of states from given force constants (20 atoms): 4 s on 4 vCPUs (AMD EPYC).", "Together these used 40 vCPU-hours."]}}